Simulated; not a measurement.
{"formula": "V7Fe", "space_group": "I4/mmm", "property": "altermagnetism and spin splitting", "method": {"name": "r²SCAN", "program": "dft", "known_error": "Its classing of a given order agreed with a second analysis for all 137 antiferromagnets in our tests, so it is as sure as the calculated order and structure."}, "notes": ["The remaining notes are on the crystal's structure and ground state.", "r²SCAN puts the magnetic metals Cr, Fe and Co too low in energy beside many of their compounds, so one that has been made can seem unstable, most of all where that element is among its competing phases.", "r²SCAN can give a metal moments that are too large, or that the real one lacks, and can choose the wrong order."], "structure": {"cell": {"a": 4.167, "c": 11.82}, "sites": [["V", "2a", 0, 0, 0], ["V", "4e", 0, 0, 0.247], ["V", "8g", 0, 0.5, 0.1229], ["Fe", "2b", 0, 0, 0.5]], "relaxed_in": "r²SCAN", "starting_structure": "a calculated one from the Alexandria database"}, "values": {"is_altermagnet": false, "largest_spin_moment_within_a_sphere_μB": 1.39}, "ground_state": {"method": "r²SCAN", "program": "dft", "energy_above_hull_meV_per_atom": 7, "magnetic_order": "antiferromagnetic"}, "notes_on_the_results": {"notes": ["In the calculated order, spins are parallel out to 5.89 Å, and opposed in all of the Fe–V1 pairs at 5.91 Å and in none at 6.59 Å. That leaves out the V atoms with smaller moments. An element's sites are numbered as they come in the structure. The real crystal's pattern can be another.", "It isn't an altermagnet, since a translation takes one spin's atoms to the other's, which makes the two spins' bands the same at every k-point. None of the orders that were searched is one."]}}